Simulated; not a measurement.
{"formula": "InTa(PO4)2(SO4)", "space_group": "Cc", "property": "refractive index and optical absorption", "method": {"name": "r²SCAN by independent particles, moved to HSE06's gap, without excitons, local fields, phonons or spin–orbit coupling", "program": "dft", "known_error": "In our tests on 54 crystals with direct gaps over 1.2 eV, it missed the refractive index measured below the gap by 3% on average, while Abbe numbers were about a quarter too high, and absorption near the edge was often only half the measured."}, "notes": ["The onsets share the error of HSE06's gap. In our tests on 35 oxides of early transition metals to which it gave over 4 eV, HSE06's gap was always wider than the measured one, mostly an edge of absorption, by 1.0 eV on average.", "Coordinates of k are in the reciprocal axes of the conventional cell.", "The remaining notes are on the crystal's structure and ground state.", "In a wide-gap oxide of Ti, V, Nb, Ta, Mo or W, the gap in r²SCAN is typically 0 to 15% below the measured edge of absorption, by our tests."], "caution": "The crystal's structure or ground state is in some doubt; see the notes after the results.", "structure": {"cell": {"a": 14.635, "b": 8.496, "c": 9.374, "beta": 121.42}, "sites": [["In", "4a", 0.0069, 0.2463, 0.0179], ["Ta", "4a", 0.2061, 0.2586, 0.6148], ["P", "4a", 0.1078, 0.4658, 0.8152], ["P", "4a", 0.4628, 0.3917, 0.8137], ["S", "4a", 0.2503, 0.0971, 0.3188], ["O", "4a", 0.0242, 0.4351, 0.1765], ["O", "4a", 0.0646, 0.3398, 0.8747], ["O", "4a", 0.0559, 0.1979, 0.4676], ["O", "4a", 0.1796, 0.2073, 0.1891], ["O", "4a", 0.1889, 0.4276, 0.4662], ["O", "4a", 0.1786, 0.3861, 0.7544], ["O", "4a", 0.2391, 0.1082, 0.4679], ["O", "4a", 0.2198, 0.0679, 0.7569], ["O", "4a", 0.3599, 0.122, 0.363], ["O", "4a", 0.3593, 0.2899, 0.7534], ["O", "4a", 0.4443, 0.4489, 0.3622], ["O", "4a", 0.4864, 0.4011, 0.6762]], "relaxed_in": "r²SCAN", "starting_structure": "a calculated one from the Materials Project"}, "values": {"refractive_index_at_long_wavelengths": 1.66, "electronic_permittivity": 2.77, "refractive_index_at_589_nm": 1.69, "refractive_index_at_589_nm_by_polarisation": {"along b": 1.68, "at 17° from c": 1.68, "at 48° from a": 1.71}, "birefringence_at_long_wavelengths": 0.025, "birefringence_at_589_nm": 0.029, "abbe_number": 39, "onset_of_direct_absorption_at_1_per_μm_eV": 5.16, "onset_above_band_gap_eV": 0.08, "onset_of_direct_absorption_at_10_per_μm_eV": 5.55, "direct_absorption_at_589_nm_per_μm": 0, "efficiency_of_an_ideal_solar_cell_0.5_μm_thick_by_direct_absorption_percent": 0.0}, "ground_state": {"method": "r²SCAN", "program": "dft", "energy_above_hull_meV_per_atom": 40, "magnetic_order": "none"}, "notes_on_the_results": {"notes": ["Every transition is moved up by 1.16 eV, which makes the least direct gap 5.08 eV, as in HSE06. That is also its band gap.", "The transition across r²SCAN's least direct gap, at the zone-boundary point k = (1, 0, 0), is weak: its Kane energy 2|p|²/m is 0.05 eV, as a mean over polarisations. The first transition at that point whose mean Kane energy is 1 eV or more lies 1.15 eV higher.", "Some polarisation reaches 1 per μm at 5.10 eV, and at 5.38 eV all of them do, a spread of 0.28 eV. The first polarisation lies nearly perpendicular to the ab plane and the last at 22° from a, 71° apart.", "Up to 12 eV, the mean ε₂, smoothed by 0.1 eV, has peaks of 2.7 at 6.1 eV, 1.5 at 7.7 eV and 2.6 at 11.5 eV.", "The remaining notes are on the crystal's structure and ground state.", "The crystal's relaxation moved far from the starting structure."]}, "run_times": {"this_property": ["HSE06 single point with band energies (34 atoms, 16 k-points, bands at 4 k-points): 60 s on 16 vCPUs (AMD EPYC).", "r²SCAN single point with independent-particle optics (34 atoms, 36 k-points, 229 bands, k·p interpolation between the k-points): 49 s on 16 vCPUs (AMD EPYC).", "r²SCAN single point with independent-particle optics (34 atoms, 36 k-points, 1 k-point for the optics, 70 empty bands): 21 s on 16 vCPUs (AMD EPYC).", "Together these used 35 vCPU-minutes."]}}